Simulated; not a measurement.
{"formula": "Hf3NiAu2Al3", "space_group": "P-62m", "property": "Bader charges", "method": {"name": "r²SCAN, with Bader's analysis of the density", "program": "our DFT code", "known_error": "In our tests on over 100 crystals, our DFT code's and VASP's mean charges of an element differed by 0.01 e in the median, and by about 0.3 e at most, in perchlorates, where our DFT code's match a calculation with all the electrons."}, "notes": ["A Bader charge is not an oxidation state: in a salt it's usually smaller, and in an alloy it also counts how the atoms share the space.", "Our own script averages the atoms' charges, and gives any maximum of the density on a bond between two like atoms of a non-metal or metalloid to those atoms.", "Electrons between the atoms, as in an electride, count as an atom's unless the density has a maximum there.", "The values leave out spin–orbit coupling."], "structure": {"cell": {"a": 6.689, "c": 4.008}, "sites": [["Hf", "3f", 0.4021, 0, 0], ["Ni", "1a", 0, 0, 0], ["Au", "2d", "1/3", "2/3", 0.5], ["Al", "3g", 0.7638, 0, 0.5]], "relaxed_in": "r²SCAN", "starting_structure": "a calculated one from the Open Quantum Materials Database"}, "values": {"mean_charges_e": {"Hf": 1.68, "Ni": -3.07, "Au": -2.99, "Al": 1.33}, "mean_basin_volumes_Å3": {"Hf": 14.3, "Ni": 25.1, "Au": 29.6, "Al": 9.4}}, "ground_state": {"method": "r²SCAN", "program": "our DFT code", "energy_above_hull_meV_per_atom": 0, "magnetic_order": "none"}, "run_times": {"this_property": ["Our DFT code, r²SCAN single point with Bader charges (9 atoms, 768 k-points): 57 s on 4 vCPUs (AMD EPYC)."]}}